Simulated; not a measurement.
{"formula": "InVO4", "space_group": "I4_1/amd", "property": "lattice thermal conductivity", "of": {"temperature_K": 300}, "method": {"name": "harmonic phonons by finite displacements in r²SCAN", "program": "Our DFT code for the forces and phonopy 4.13 for the interpolation, with our own scripts for the force constants and sums", "known_error": "In our tests of r²SCAN, 11 of 136 crystals with a measured structure had an imaginary mode, and in 7 crystals whose lowest mode was at 20i to 73i cm⁻¹, VASP's lay within 9 cm⁻¹ of it."}, "notes": ["Wavevectors q are in the reciprocal axes of the conventional cell.", "The remaining notes are on the crystal's structure and ground state.", "In our tests on thirteen oxides of pentavalent V, the gap in r²SCAN was from 13% narrower than the measured one to 30% wider, and more often wider."], "structure": {"origin_choice": 2, "cell": {"a": 6.807, "c": 6.33}, "sites": [["In", "4a", 0, 0.75, 0.125], ["V", "4b", 0, 0.25, 0.375], ["O", "16h", 0, 0.0551, 0.2051]], "relaxed_in": "r²SCAN", "starting_structure": "a calculated one from the Open Quantum Materials Database"}, "values": {"conductivity_W_per_m_K": null}, "ground_state": {"method": "r²SCAN", "program": "our DFT code", "energy_above_hull_meV_per_atom": 61, "magnetic_order": "none"}, "notes_on_the_results": {"notes": ["No conductivity was calculated, since the Boltzmann equation needs every phonon to be real.", "There are imaginary modes at 1 of the 5 wavevectors that were calculated. The lowest calculated mode is 22i cm⁻¹ at q = (1/4, 1/4, 0). It has 53% of its kinetic energy on O, 29% on In and 19% on V. O moves furthest. So the crystal would probably distort at 0 K, unless zero-point motion prevents it. Heat can make such a structure stable, which harmonic phonons can't show. The interpolation between the waves goes down to 56i cm⁻¹, which may be its own error.", "The remaining notes are on the crystal's structure and ground state.", "The crystal lies 61 meV per atom above another structure of this formula, a measured one (COD 2106117) in space group Cmcm."]}, "run_times": {"this_property": ["Our DFT code, r²SCAN single point, 10 runs (12 atoms): from 10 s to 30 s (both of those: 128 k-points) on 4 vCPUs, summing to 3.1 min.", "Our DFT code, r²SCAN single point, 24 runs: from 15 s (24 atoms, 64 k-points) to 37 s (48 atoms, 24 k-points) on 16 vCPUs (Intel Xeon), summing to 9.3 min.", "Our DFT code, r²SCAN DFPT permittivity and Born charges with their ground state (12 atoms, 4×4×4 k-mesh, further k-points of its own for the field's response): 17 s on 4 vCPUs (Intel Xeon).", "phonopy, phonon spectrum and thermal properties from given force constants (12 atoms): 3 s on 4 vCPUs (AMD EPYC).", "phonopy, phonon density of states from given force constants (12 atoms): 2 s on 4 vCPUs (AMD EPYC).", "Together these used 2.7 vCPU-hours."]}}